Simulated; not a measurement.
{"formula": "YbAu3Ga7", "space_group": "R-3c", "property": "Mössbauer parameters", "of": {"nucleus": "197Au"}, "method": {"name": "r²SCAN", "program": "dft", "known_error": "Those of linear gold(I) were 11 to 38% too small, and those of square-planar gold(III) up to 1.9 mm/s off, most of all where the measured one is near zero."}, "notes": ["Spin–orbit coupling is left out, which can move the gradients at and beside Yb and Au. In our tests it moved some heavy elements' by next to nothing, and Bi's in Bi₂Se₃ by over half.", "The line was fitted to shifts from −1.47 to +2.45 mm/s, so one outside that range may be further off.", "The remaining notes are on the crystal's structure and ground state.", "r²SCAN binds trivalent Yb too weakly, by about 0.6 eV for each Yb atom beyond its usual error, and divalent YbCl₂ by 0.4, in our tests against measurement. It also puts Yb's filled 4f levels too high, which narrows the gap of a compound of divalent Yb or closes it."], "values": {"sites": {"Au": {"isomer_shift_mm_per_s": null, "quadrupole_splitting_mm_per_s": -0.83, "Vzz_1e21_V_per_m2": -7.82, "asymmetry": 0.19, "Vzz_axis": "at 24° to its shortest bond (to Ga)"}}}, "structure": {"cell": {"a": 8.179, "c": 20.815}, "sites": [["Yb", "6b", 0, 0, 0], ["Au", "18e", 0.3175, 0, 0.25], ["Ga", "6a", 0, 0, 0.25], ["Ga", "36f", 0.0123, 0.2048, 0.1345]], "relaxed_in": "r²SCAN", "starting_structure": "a measured one from the Crystallography Open Database"}, "ground_state": {"method": "r²SCAN", "program": "dft", "energy_above_hull_meV_per_atom": 8, "magnetic_order": "none"}, "notes_on_the_results": {"notes": ["The parameters are for atoms at rest. Velocities are for the γ ray of 77.3 keV. The splitting has the sign of eQVzz, for the ground level's tabulated quadrupole moment Q of +547 mb (Stone, IAEA, INDC(NDS)-0833, 2021).", "At Au the isomer shift comes out as +3.60 mm/s.", "By Löwdin's projections in the DFT code, Au's d orbitals hold 9.49 electrons, and dxy + dx²−y² − (dxz + dyz)/2 − dz² is +0.02, with z along the axis of Vzz. These counts move charge from anions to cations, so they compare only between sites with like neighbours, and to about 0.03 electron. A positive imbalance makes Vzz more positive, but uneven p orbitals, which aren't counted, often outweigh it.", "The isomer shift is against a source in Pt, from the density at the nucleus by a straight line that is fitted to the measured shifts of 12 sites. It misses those by nearly a fifth of their range, so the shift isn't given as a value."]}, "run_times": {"this_property": ["r²SCAN single point with electric field gradients (22 atoms, 8×8×8 k-mesh): 91 s on 4 vCPUs (Intel Xeon).", "r²SCAN single point with electric field gradients on a coarser k-mesh as a check (22 atoms, 6×6×6 k-mesh): 1.8 min on 4 vCPUs (Intel Xeon).", "r²SCAN single point (22 atoms, 6×6×6 k-mesh): 42 s on 16 vCPUs (AMD EPYC).", "Together these used 25 vCPU-minutes."]}}